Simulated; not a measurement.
{"material": "amorphous SiO₂", "defect": "interstitial Ti", "method": "These results are calculated by density functional theory, in the hybrid HSE06 unless a key names another functional. The film is modelled by 6 periodic cells, with no surface, which were chosen from 12 for a low energy, a wide gap and few dangling bonds. First the learned potential PET-MAD-S 1.6 quenched them from the melt at about 80 K/ps, with springs to keep hot anions from pairing. r²SCAN then aged each by keeping whichever of over 100 local disturbances lowered it, and r²SCAN+rVV10 relaxed it to zero stress. Plain r²SCAN then relaxed its atoms once more. Each site is a random hollow of a cell. The film only relaxes about the defect, and isn't melted or annealed with it, so an impurity that was there during growth may be bonded otherwise. The search can move the defect by a bond or more, and to another place at each charge. Our plane-wave PAW DFT code relaxed each charge at fixed volume and spin, first in r²SCAN (500 eV) from distorted starts and from the neighbouring charges' structures, and then in HSE06 (450 eV) from the best of those, at the k-point (¼, ¼, ¼), with Γ too for the band edges. Spin–orbit coupling and zero-point motion are left out. Charged cells have Kumagai and Oba's correction, and vertical levels that of Gake et al., both in our own code, with the film's dielectric constants from perturbation theory in r²SCAN, at Γ in one to three of its cells.", "known_error": "In our tests, mostly on vacancies, H and main-group guests in oxides and nitrides, a site's thermodynamic level in HSE06 moved by 0.05 eV in VASP at the same structures (root mean square), by 0.2 in a cell four times as large, and by 0.2 with 60% more starts, which moved a mean of six sites by 0.1. Most hardly moved, and a few by 1 eV or more. Those starts moved HSE06's vertical levels by 0.4 eV, and formation energies in both HSE06 and r²SCAN by 0.2, apart from two sites in Si₃N₄. Where we compared them, HSE06's gaps of such cells lay from about 1.5 eV under measured ones (SiO₂ and AlN) to about 1 over (Nb₂O₅), so whether a level near an edge is in a real film's gap isn't settled.", "check_against_measurements": "In HSE06, eleven vertical levels in amorphous oxides were 0.9 eV from measured absorption, photoemission and detrapping energies (root mean square), which misses our bar of 0.6, though an absorption also has the attraction that these leave out. The error in a change was 1.2 eV, against 2.1 for predicting none. HSE06's thermodynamic levels in two silicate glasses failed against redox potentials in melts: under 80% of pairs were in order, and changes were worse than predicting none. A melt compensates each charge and these cells don't, and the errors follow the defect's charge, by about 1 eV for each unit.", "warnings": ["Some of these results are doubtful; see the notes after them."], "definitions": "A level is the Fermi level at which two relaxed charges are equal in energy, whatever barrier lies between them. A vertical level keeps the atoms of its first charge, and has no attraction between electron and hole. Each method's edges are its own highest filled and lowest empty levels of the same cell with nothing added. They can be tail states, and they and the film's own traps can lie on the miscoordinated atoms that a fast quench leaves. U is the level at which a charge gains an electron less that at which it loses one. It is given only at sites where every carrier is on or beside the defect, and the spin on the Ti changes in both steps with no bond between anions made or broken, so its mean needn't be the difference of the mean levels. A carrier counts as spread if under about half of it lies in a sphere of 15 atoms' volume. So small a cell can't hold a shallow, hydrogen-like state. A state with no unpaired electron is spin-restricted. Each method has its own state of each charge, which is the lowest that it found, except that one with a spread carrier has to be 0.7 eV lower to count, and one with a carrier trapped elsewhere 0.5 eV. Charges that weren't tried can be lower, as the film itself can trap further carriers. A bond is any contact within 0.45 Å of the covalent radii's sum that no third atom bridges at over 80°. Formation energies have the Fermi level at the method's own valence edge, and exchange atoms with ω-Ti. They leave out what the glass itself gained, where undoing the defect shows a gain. If the Ti held all the change, its formal valence would be the charge. An atom's spin or share is that in its Voronoi cell.", "charges_tried": ["+2", "+1", "0"], "charges_left_out_as_too_large_for_the_cell": ["+4", "+3"], "site": "5 of 6", "place_angstrom": [7.34, 7.87, 6.6], "the_host_cells_atoms_by_number_of_bonds_in_r2scan": {"O": {"2": 72}, "Si": {"4": 36}}, "structure_before_relaxing_made_from_the_r2scan_host": {"lattice_angstrom": [[11.877, -0.06, -0.297], [-0.068, 11.385, -0.465], [-0.317, -0.476, 11.243]], "positions_angstrom": {"O1": [5.76, 6.25, 10.24], "O2": [6.48, -0.36, 7.38], "O3": [9.84, 4.15, 0.96], "O4": [4.8, 6.81, 7.69], "O5": [5.25, 3.54, -0.12], "O6": [11.4, 9.49, 7.95], "O7": [1.22, 1.02, 10.57], "O8": [0.94, 4.47, 8.99], "O9": [3.06, 2.71, 9.34], "O10": [4.76, 6.53, 3.7], "O11": [6.75, 5.13, 1.15], "O12": [8.39, 1.08, 6.36], "O13": [3.46, 5.29, 9.33], "O14": [11.2, 0.19, 5.59], "O15": [4.84, 10.05, 8.8], "O16": [8.43, 9.53, -0.23], "O17": [0.31, 7.93, 6.27], "O18": [10.52, 5.15, 7.31], "O19": [1.69, 4.62, 3.09], "O20": [1.73, 10.85, 5.32], "O21": [11.64, 9.66, 3.37], "O22": [7.74, 4.56, 10.16], "O23": [7.79, 10.16, 4.8], "O24": [3.38, 1.71, 6.04], "O25": [1.14, 8.69, 1.66], "O26": [3.09, -0.08, 7.99], "O27": [7.16, 10.96, 9.42], "O28": [11.54, 10.78, 1.01], "O29": [11.13, 3.67, 3.34], "O30": [5.88, 9.14, 3.41], "O31": [1.48, 3.14, 5.09], "O32": [8.21, 7.13, 0.59], "O33": [2.55, 6.49, 1.58], "O34": [5.38, 1.32, 9.15], "O35": [4.0, 4.14, 4.92], "O36": [0.9, 0.68, 3.74], "O37": [10.39, 8.42, 1.27], "O38": [9.08, 2.22, 2.79], "O39": [0.43, 2.06, 1.6], "O40": [10.5, 5.2, 9.89], "O41": [5.85, 4.47, 8.34], "O42": [8.43, 3.48, 5.41], "O43": [0.14, 6.98, 8.76], "O44": [8.76, 6.06, 5.4], "O45": [2.18, 11.55, 1.0], "O46": [9.72, 10.61, 9.69], "O47": [0.37, 5.49, 5.24], "O48": [2.37, 10.06, 9.78], "O49": [11.27, 2.87, 10.47], "O50": [2.61, 6.65, 6.09], "O51": [4.87, 4.12, 2.52], "O52": [2.78, 4.05, 7.15], "O53": [8.74, 4.79, 3.16], "O54": [9.83, 7.63, 7.18], "O55": [2.08, 3.88, 0.6], "O56": [8.58, 0.67, 0.89], "O57": [3.46, 8.61, 2.96], "O58": [8.94, 10.24, 7.17], "O59": [8.21, 9.15, 2.38], "O60": [2.93, 8.65, 7.65], "O61": [7.23, 0.16, 3.11], "O62": [4.5, 8.36, 5.51], "O63": [6.49, 4.88, 4.53], "O64": [12.04, 5.45, 0.88], "O65": [10.86, 0.6, 8.24], "O66": [10.53, 2.55, 6.63], "O67": [8.22, 3.13, 7.99], "O68": [8.02, 5.79, 7.86], "O69": [1.38, 7.4, 3.87], "O70": [1.12, 1.52, 7.31], "O71": [4.06, 1.26, -0.15], "O72": [6.72, 2.42, 1.75], "Si73": [2.38, 0.64, 6.76], "Si74": [1.17, 6.89, 5.38], "Si75": [8.08, 4.83, 4.62], "Si76": [5.0, 4.93, 3.92], "Si77": [8.91, 2.57, 6.63], "Si78": [0.38, 11.02, 4.43], "Si79": [1.68, 5.13, 1.58], "Si80": [2.34, -0.01, 11.17], "Si81": [4.96, 5.73, 8.9], "Si82": [11.41, 1.22, 6.86], "Si83": [0.97, 2.71, 0.21], "Si84": [2.16, 7.78, 2.51], "Si85": [0.64, 4.23, 4.26], "Si86": [2.52, 4.12, 8.73], "Si87": [3.27, 9.99, 8.44], "Si88": [7.87, 1.35, 2.16], "Si89": [11.62, 9.34, 1.76], "Si90": [11.41, 7.98, 7.39], "Si91": [5.91, 3.77, 1.33], "Si92": [10.19, 10.55, 8.15], "Si93": [8.62, 11.03, -0.79], "Si94": [7.47, 4.44, 8.57], "Si95": [5.99, -0.18, 8.91], "Si96": [4.7, 8.15, 3.91], "Si97": [9.28, 6.15, 6.92], "Si98": [3.75, 7.59, 6.74], "Si99": [-0.37, 5.43, 8.9], "Si100": [9.73, 3.69, 2.53], "Si101": [0.83, 0.6, 2.14], "Si102": [4.27, 1.99, 10.14], "Si103": [7.25, 6.03, -0.09], "Si104": [7.87, 10.96, 6.2], "Si105": [8.8, 8.56, 1.0], "Si106": [10.65, 4.21, 11.17], "Si107": [7.23, 10.04, 3.3], "Si108": [2.95, 3.27, 5.77], "Ti109": [7.34, 7.87, 6.6]}}, "gap_in_hse06_ev": 7.45, "gap_in_r2scan_ev": 6.3, "levels": [{"charges": "+2/+1", "above_valence_edge_in_hse06_ev": 4.26, "below_conduction_edge_in_hse06_ev": 3.19, "above_valence_edge_in_r2scan_ev": 3.19}, {"charges": "+1/0", "above_valence_edge_in_hse06_ev": 3.92, "below_conduction_edge_in_hse06_ev": 3.53, "above_valence_edge_in_r2scan_ev": 3.06}, {"charges": "+2/0", "above_valence_edge_in_hse06_ev": 4.09, "below_conduction_edge_in_hse06_ev": 3.36, "above_valence_edge_in_r2scan_ev": 3.12}], "vertical_levels": [{"from_charge": "+2", "to_charge": "+1", "above_valence_edge_in_hse06_ev": 5.15, "below_conduction_edge_in_hse06_ev": 2.3}, {"from_charge": "+1", "to_charge": "+2", "above_valence_edge_in_hse06_ev": 3.33, "below_conduction_edge_in_hse06_ev": 4.12}, {"from_charge": "0", "to_charge": "+1", "above_valence_edge_in_hse06_ev": 3.31, "below_conduction_edge_in_hse06_ev": 4.14}], "u_by_charge_in_hse06_ev": {"+1": -0.35}, "states_in_hse06": [{"charge": "+2", "unpaired_electrons": 2, "carriers": "on or beside the defect", "lowest_of_the_charges_tried_at_fermi_levels": "below 4.09 eV", "formation_energy_in_r2scan_ev": -4.18, "correction_included_in_hse06_ev": 2.12, "bonds_of_the_added_Ti": "O at 2.14, O at 2.19, O at 2.21, O at 2.30, O at 2.38 Å", "atoms_with_most_spin": [{"atom": "Ti109", "spin": 1.81}], "unpaired_electrons_tried_in_either_method": [0, 2], "starts": {"HSE06": 1, "r²SCAN": 11}, "largest_force_ev_per_angstrom": 0.011, "relaxed_positions_of_atoms_that_moved_over_0.15_angstrom": {"O10": [4.83, 6.46, 3.5], "O44": [8.63, 6.14, 5.43], "O51": [5.06, 3.95, 2.61], "O56": [8.7, 0.57, 0.96], "O57": [3.41, 8.56, 3.12], "O60": [3.04, 8.71, 7.56], "O62": [4.83, 7.99, 5.52], "O63": [6.45, 5.06, 4.74], "O68": [7.93, 5.79, 7.75], "O72": [6.78, 2.32, 1.58], "Ti109": [6.47, 6.6, 6.33]}}, {"charge": "+1", "unpaired_electrons": 3, "carriers": "on or beside the defect", "formation_energy_in_r2scan_ev": -0.99, "correction_included_in_hse06_ev": 0.62, "bonds_of_the_added_Ti": "O at 2.23, O at 2.31, O at 2.41, O at 2.42, O at 2.49 Å", "atoms_with_most_spin": [{"atom": "Ti109", "spin": 2.52}], "other_minima": [{"uncorrected_energy_over_this_in_hse06_ev": 0.06, "unpaired_electrons": 3}], "unpaired_electrons_tried_in_either_method": [1, 3], "starts": {"HSE06": 2, "r²SCAN": 16}, "largest_force_ev_per_angstrom": 0.033, "relaxed_positions_of_atoms_that_moved_over_0.15_angstrom": {"O51": [4.99, 4.05, 2.57], "O62": [4.66, 8.17, 5.54], "O63": [6.5, 5.05, 4.63], "Ti109": [6.51, 6.79, 6.28]}}, {"charge": "0", "unpaired_electrons": 2, "carriers": "on or beside the defect", "lowest_of_the_charges_tried_at_fermi_levels": "above 4.09 eV", "formation_energy_in_r2scan_ev": 2.07, "bonds_of_the_added_Ti": "O at 1.84, O at 1.92, O at 2.27, Si at 2.57 Å", "atoms_with_most_spin": [{"atom": "Ti109", "spin": 1.29}, {"atom": "Si96", "spin": 0.45, "from_the_added_atom_angstrom": 2.6, "bonds": "O at 1.65, O at 1.67, Ti at 2.57 Å"}], "unpaired_electrons_tried_in_either_method": [0, 2, 4], "starts": {"HSE06": 1, "r²SCAN": 18}, "largest_force_ev_per_angstrom": 0.026, "relaxed_positions_of_atoms_that_moved_over_0.15_angstrom": {"O1": [5.71, 6.22, 10.46], "O2": [6.32, -0.51, 7.45], "O3": [9.92, 4.53, 0.96], "O4": [4.78, 6.91, 8.05], "O6": [11.37, 9.51, 7.71], "O10": [4.28, 6.02, 3.76], "O12": [8.12, 1.05, 6.47], "O13": [3.46, 5.19, 9.45], "O14": [11.02, 0.14, 5.56], "O15": [4.73, 10.07, 8.95], "O16": [8.24, 9.55, -0.13], "O17": [0.49, 8.04, 6.12], "O19": [1.88, 4.62, 3.03], "O20": [1.54, 10.76, 5.46], "O23": [7.4, 10.23, 4.72], "O24": [3.2, 1.54, 6.19], "O25": [1.02, 8.57, 1.63], "O26": [2.83, -0.1, 8.2], "O29": [11.25, 3.99, 3.32], "O30": [5.74, 10.23, 2.63], "O32": [8.17, 7.14, 0.77], "O33": [2.68, 6.53, 1.47], "O35": [4.22, 3.61, 4.99], "O38": [9.49, 2.37, 2.51], "O40": [10.64, 5.31, 9.85], "O42": [8.1, 3.35, 5.36], "O43": [0.23, 7.0, 8.58], "O44": [8.71, 5.92, 5.44], "O45": [2.21, 11.61, 1.15], "O46": [9.61, 10.23, 9.5], "O47": [0.63, 5.69, 5.1], "O48": [2.3, 10.01, 9.97], "O50": [2.77, 6.69, 6.21], "O51": [5.06, 3.68, 2.56], "O54": [9.95, 7.58, 6.93], "O56": [8.91, 0.67, 0.71], "O57": [3.54, 8.9, 2.21], "O58": [8.79, 10.11, 6.98], "O61": [7.85, 0.47, 3.13], "O62": [4.88, 8.2, 5.84], "O63": [6.42, 5.12, 4.42], "O64": [12.21, 5.55, 0.85], "O65": [10.57, 0.55, 8.18], "O66": [10.29, 2.49, 6.53], "O68": [8.13, 5.87, 7.94], "O69": [1.9, 7.65, 3.87], "O70": [0.88, 1.49, 7.33], "O72": [7.06, 2.4, 1.48], "Si73": [2.15, 0.55, 6.91], "Si74": [1.48, 7.05, 5.3], "Si76": [4.9, 4.57, 3.9], "Si77": [8.67, 2.53, 6.62], "Si79": [1.83, 5.17, 1.53], "Si81": [4.94, 5.73, 9.12], "Si82": [11.18, 1.17, 6.82], "Si84": [2.31, 7.88, 2.32], "Si85": [0.82, 4.37, 4.21], "Si87": [3.16, 9.98, 8.6], "Si88": [8.29, 1.47, 1.95], "Si90": [11.51, 7.99, 7.18], "Si91": [6.04, 3.63, 1.28], "Si92": [10.05, 10.41, 7.97], "Si96": [5.17, 8.68, 2.38], "Si98": [3.86, 7.63, 6.95], "Si100": [9.9, 3.92, 2.47], "Si104": [7.64, 10.9, 6.17], "Si106": [10.79, 4.37, 11.15], "Si107": [7.26, 10.41, 3.12], "Si108": [2.96, 3.1, 5.85], "Ti109": [5.59, 7.23, 4.45]}}], "notes_on_the_results": {"warnings": ["HSE06 often shares a hole between two O in silica, as at five of our six sites of Al there, where spin resonance finds it on one."]}}